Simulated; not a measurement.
{"step": "CH2N* → HCN* + H*", "face": "Ni₂Al₃(10-11)", "about": "Part of a network of reactions for the thermal atomic layer deposition of Ni2Al3 on itself. The slab was cut from the crystal at rev-vdW-DF2's lattice (a = 4.023, c = 4.895 Å), and is 8.5 Å thick, with its lowest 56% of atoms held and Al outermost. In rev-vdW-DF2 it had the lowest surface energy of 27 endings of 9 low-index faces that aren't polar, each in its smallest cell, at chemical potentials midway between those of the film's equilibria with its two neighbouring solids. In rev-vdW-DF2's tests of this slab with Cl, CO and an adatom, a finer k-mesh than the energies' moved an energy of adsorption by up to 0.01 eV (0.9%), a wider cell (where the site was the same) by 0.01 eV (0.9%), and more held layers by 0.04 eV (2.9%), where the percentages are of those energies' mean size.", "method": "Plane-wave PAW DFT in our DFT code. rev-vdW-DF2 made the structures and vibrations, from starts that learned potentials proposed, and r²SCAN+rVV10, optB88-vdW and RPBE are single points on those structures. optB88-vdW is close kin to rev-vdW-DF2, so their agreement shows little, and RPBE has no dispersion, so it binds large fragments too weakly. A star marks what is adsorbed. Each fragment is alone in its cell on a clean face, where a film that grows is crowded and rough. Energies are electronic, with no zero-point energy unless they say so. The slab is Al60Ni30, with its lowest 50 atoms held, in a cell of 1.21 nm² by 25 Å, with a dipole correction. Its k-mesh is 2×2 shifted for structures and 3×3 for energies, which are extrapolated from a Gaussian smearing of 0.2 eV. Each energy had a search for lower electronic states. rev-vdW-DF2's also tested for a magnet, and the other methods have spin only where it found one. Wavenumbers are with the slab held still, so by the reduced mass the stretch of a bond to one of its atoms is too low, by up to about half where that atom is much the lighter. Reactants and products are each at their lowest found, and apart, from runs that aren't among those timed here. Atoms count as bonded within 1.22 times the sum of their covalent radii plus 0.1 Å, and hollows of different stacking aren't told apart.", "search": "The learned potential PET-MAD began 18 scans and 40 guesses with the bonds half made, and refined the lowest, which it also tried at 24 other places. Another learned potential climbed from 32 copies of the lowest tops. DFT tried 2 of the lowest paths, and a lower one may exist. Moves between sites and conformers are taken to be faster than the step. One calculator jumped between all these structures, which is the likely cause of any warning on its trajectory's energy.", "known_errors": ["Against 15 barriers of small molecules on Ru, Rh, Ir and NiAl, derived from measurements (three are those of functionals that match molecular beams, one of them RPBE), the mean absolute error was 0.41 eV (46% of the mean size) in rev-vdW-DF2, 0.50 (55%) in r²SCAN+rVV10, 0.35 (39%) in optB88-vdW and 0.16 (18%) in RPBE. On average rev-vdW-DF2 put the 7 from the gas 0.56 eV (77%) too low, the 5 splittings on the surface 0.29 eV (31%) too low and the 3 recombinations 0.28 eV (22%) too high. In rev-vdW-DF2, 29 differences between them of over 0.2 eV (0.87 on average) were 58% off, and 86% had the right sign. So rev-vdW-DF2 missed our pass mark (0.2 eV and 25%, with differences under 50% off and 85% right in sign). RPBE met it. Trends between faces are barely tested. No measured case had a halogen, a precursor or a large ligand, or was on Mo or a silicide.", "A random 162 steps were searched again on PET-MAD alone, about three times as hard and from another seed. In rev-vdW-DF2 its top was over 0.1 eV lower (about 14% of a typical barrier) in 24, and that much higher in 11. Only 10 of the lower ones were converged saddles that lead to the products, and those were at most 0.5 eV lower.", "As a test of the program alone, VASP made r²SCAN+rVV10 single points on the same structures for 1099 steps of smaller fragments without spin. Its barriers differed from our DFT code's by a mean 0.004 eV (0.6% of their mean size), and by at most 0.03."], "outcome": "The top is a saddle that was converged on DFT's forces, with a negative curvature along its mode. DFT relaxations from its two sides gave the structures before and after it. Those could stop at 0.05 eV/Å, so either may be a shelf and no true minimum.", "top_above_the_reactants_eV": {"rev-vdW-DF2": 1.25, "r²SCAN+rVV10": 1.31, "optB88-vdW": 1.22, "RPBE": 1.31, "range": "0.09 eV, 7% of their mean size (0.09 eV without RPBE)"}, "reaction_energy_eV": {"rev-vdW-DF2": 0.16, "r²SCAN+rVV10": 0.2, "optB88-vdW": 0.07, "RPBE": 0.24, "range": "0.17 eV, 101% of their mean size (0.13 eV without RPBE)", "signs": "agree"}, "rates": {"about": "By transition-state theory, at kT/h over the highest in free energy of the top and the two sides, with no tunnelling, diffusion or count of equivalent paths. Where two fragments meet, a constant is per site, and is to be multiplied by both coverages. The adsorbate's atoms vibrate harmonically on a rigid slab, with imaginary modes and those under 50 cm⁻¹ raised to that, which understates the entropy of what is loosely bound.", "°C": [200, 300, 400], "forward": {"rev-vdW-DF2_zero_point_change_to_the_top_eV": -0.15, "rev-vdW-DF2_prefactor_over_the_top_at_300_°C_per_s": "1.0e+13", "log10_rate_constant_per_s": {"rev-vdW-DF2": [1.2, 3.3, 4.8], "r²SCAN+rVV10": [0.7, 2.9, 4.4], "optB88-vdW": [1.6, 3.6, 5.1], "RPBE": [0.6, 2.8, 4.4], "range": [1.0, 0.8, 0.7], "range_without_RPBE": [0.9, 0.7, 0.7]}}, "backward": {"rev-vdW-DF2_zero_point_change_to_the_top_eV": -0.01, "rev-vdW-DF2_prefactor_over_the_top_at_300_°C_per_s": "1.1e+13", "log10_rate_constant_per_s": {"rev-vdW-DF2": [1.5, 3.5, 5.0], "r²SCAN+rVV10": [1.4, 3.4, 4.9], "optB88-vdW": [0.9, 3.1, 4.6], "RPBE": [1.7, 3.7, 5.1], "range": [0.8, 0.6, 0.5], "range_without_RPBE": [0.6, 0.4, 0.4]}}}, "in_rev-vdW-DF2": {"apart": {"CH2N*": "C to 1 Al; N to 4 Al", "HCN*": "C to 2 Al; N to 2 Al", "H*": "H to 1 Al"}, "along_the_path": {"before": {"eV_against_the_top_on_the_structures_mesh": -1.26, "parting_C1–H3_Å": 1.1, "bonded": "C to 1 Al; N to 4 Al"}, "top": {"eV_against_the_top_on_the_structures_mesh": 0.0, "parting_C1–H3_Å": 1.92, "bonded": "C to 2 Al; H to 1 Al; N to 2 Al"}, "after": {"eV_against_the_top_on_the_structures_mesh": -0.95, "parting_C1–H3_Å": 4.32, "bonded": "C to 2 Al; H to 1 Al; N to 2 Al"}}, "at_the_top": {"bonds_to_the_slab_Å": {"C1–Al(s)": [2.05, 2.51], "H3–Al(s)": [1.64], "N4–Al(s)": [1.88, 1.89]}, "own_bonds_Å": {"C1–H2": 1.1, "C1–N4": 1.36}, "bader_charge_e": -2.52, "bader_charges_e": {"C1": -0.18, "H2": 0.04, "H3": -0.58, "N4": -1.8}, "work_function_eV": {"clean": 3.87, "with_it": 3.93}, "largest_move_of_a_slab_atom_Å": 0.41, "wavenumbers_cm-1": "545i 215 283 380 433 470 633 857 1168 1194 1670 2908", "structure_Å": "C1 0.00 0.00 1.56; H2 0.01 0.22 2.64; H3 1.42 1.27 1.78; N4 0.64 -1.12 1.13; Al(s) -1.28 0.71 0.12; Al(s) 1.52 1.43 0.16; Al(s) 2.16 -1.46 0.06; Al(s) -0.46 -2.07 -0.06"}}, "run_times": ["a search for a fragment's poses with the learned potential PET-MAD (94 atoms): 193 s on 16 vCPUs (AMD EPYC).", "a search for a step's saddles with the learned potential PET-MAD (94 atoms): 899 s on 16 vCPUs (Intel Xeon).", "rev-vdW-DF2 search for a saddle and its ends in our DFT code, with the learned potential PET-MAD choosing the steps (94 atoms): 877 s on 16 vCPUs (Intel Xeon).", "rev-vdW-DF2 relaxation of a slab in our DFT code (90 atoms): 31 s on 16 vCPUs (AMD EPYC).", "rev-vdW-DF2 single point on a slab in our DFT code, with a search for lower electronic states, 3 runs (90 to 94 atoms): 43 to 650 s each on 16 vCPUs (AMD EPYC, Intel Xeon).", "r²SCAN+rVV10 single point on a slab in our DFT code, with a search for lower electronic states, 2 runs (90 to 94 atoms): 135 to 247 s each on 16 vCPUs (AMD EPYC, Intel Xeon).", "optB88-vdW single point on a slab in our DFT code, with a search for lower electronic states, 2 runs (90 to 94 atoms): 32 to 103 s each on 16 vCPUs (AMD EPYC, Intel Xeon).", "RPBE single point on a slab in our DFT code, with a search for lower electronic states, 2 runs (90 to 94 atoms): 42 to 83 s each on 16 vCPUs (AMD EPYC, Intel Xeon).", "searches for saddles and their ends with a learned potential, and not DFT (94 atoms): 26 s on one shared H100.", "rev-vdW-DF2 force constants of an adsorbate by finite differences in our DFT code (94 atoms): 433 s on 16 vCPUs (AMD EPYC)."]}